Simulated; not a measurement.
{"formula": "Nb2Pd3Se8", "space_group": "Pbam", "property": "point defect", "of": {"defect": "Ti on Nb's site"}, "method": {"name": "HSE06 supercell at one k-point, with the atoms held where r²SCAN left them after a search in PBEsol, and corrected for its size", "program": "VASP 6.6.1, with our DFT code for the band gap and the permittivities, and pydefect 0.10.1 for the correction"}, "notes": ["Charges from +1 to −1 were calculated, in a supercell of 78 atoms whose images lie 10.8 Å apart. There, at one mean-value k-point, away from Γ, VASP relaxed eight defect structures with PBEsol, and then, with r²SCAN, the best at each charge that the defect held. A relaxation stops, often at its first step in the second functional, once it is predicted to gain under 4 meV more in the first or 8 meV in the second, and that gain is counted. One that runs out of steps may have up to 50 meV left. The size correction (after Kumagai and Oba) uses a static permittivity of 12.9 to 19.2 by axis.", "Where Ti has a partly filled d or f shell, its levels are less sure, since its structures and spins come from semilocal functionals, and a hybrid too can misplace such a shell. This method has missed carriers that trap themselves on low-spin Co in its oxides, so it may miss one on Pd here, and a level near a band edge may in truth be deeper.", "Only the nearest neighbours are listed, so longer bonds may be left out."], "caution": "Some of these results are doubtful; see the notes after them.", "values": {"host_band_gap_eV": 1.01, "stable_charges": [0, -1], "transition_levels": [{"charges": "0/-1", "above_valence_band_eV": null, "below_conduction_band_eV": null}]}, "structure": {"cell": {"a": 11.029, "b": 15.384, "c": 3.592}, "sites": [["Pd", "2a", 0, 0, 0], ["Pd", "4g", 0.1398, 0.2776, 0], ["Nb", "4h", 0.2, 0.8776, 0.5], ["Se", "4g", 0.0316, 0.8427, 0], ["Se", "4g", 0.2227, 0.0011, 0], ["Se", "4h", 0.0672, 0.3756, 0.5], ["Se", "4h", 0.2341, 0.7131, 0.5]], "relaxed_in": "r²SCAN", "starting_structure": "a calculated one from the Materials Project"}, "ground_state": {"method": "r²SCAN", "program": "our DFT code", "energy_above_hull_meV_per_atom": 0, "magnetic_order": "none"}, "notes_on_the_results": {"notes": ["VASP then ran HSE06 on two of the defect's structures and on the perfect cell, with the atoms held. Those are the states that were stable in r²SCAN or might become so, with any other spin that lay lowest in PBEsol but that neither of the two could hold, and the hybrid hasn't tested any other charge. The valence-band top is the perfect cell's highest level, moved by r²SCAN's step from its k-point to the true top, and the gap of 1.0 eV is HSE06's by our DFT code.", "A carrier is widely spread in the hybrid. In so small a cell its exchange with itself and the size correction then make its level too deep, so that isn't settled. In our tests such acceptors came out 0.15 to 0.35 eV deeper than measured.", "As the Fermi level rises through the gap, the defect's charge goes from 0 to −1. (0/−1) isn't settled, and came out 0.18 eV above the valence-band top and 0.82 eV below the conduction-band bottom. No positive state was found to be stable in the gap.", "Counting from the valence-band top, the study from r²SCAN's energies, in the same gap, has (0/−1) at 0.09 eV.", "At a charge of −1, it has 6 Se at 2.52 to 2.62 Å and 2 Pd at 2.95 Å, where Nb had 6 Se at 2.56 to 2.64 Å and 2 Pd at 2.95 Å. At a charge of 0, with one unpaired electron, it has 6 Se at 2.55 to 2.62 Å and 2 Pd at 2.97 Å, where Nb had 6 Se at 2.56 to 2.64 Å and 2 Pd at 2.95 Å.", "At a charge of 0 a carrier has a wide orbital, which in so small a cell gains up to 0.07 eV too much by exchange with itself, so it may be bound that much less.", "The remaining notes are on the crystal's structure and ground state.", "At its size, the gap in r²SCAN is typically 20 to 40% too narrow, by our tests, and can be under half the real one."], "on_the_method": {"known_error": "Only two deep acceptors' levels were checked, which were 0.06 and 0.13 eV deeper than measured."}}, "run_times": {"this_property": ["Our DFT code, r²SCAN single point (26 atoms, 20 k-points): 37 s on 4 vCPUs (Intel Xeon).", "Our DFT code, HSE06 single point with band energies (26 atoms, 24 k-points, bands at 4 k-points): 7.4 min on 32 vCPUs (Intel Xeon).", "Our DFT code, HSE06 single point (26 atoms, 24 k-points): 7.0 min on 32 vCPUs (Intel Xeon).", "Our DFT code, r²SCAN single point with band energies (26 atoms, 32 k-points, bands at 4 k-points): 84 s on 4 vCPUs (Intel Xeon).", "Our DFT code, r²SCAN DFPT Γ-point phonons, permittivity and Born charges with their ground state (26 atoms, 72 k-points, further k-points of its own for the field's response): 11 min on 16 vCPUs (Intel Xeon).", "pydefect, finite-size charge corrections, 9 runs: 2 s each on 4 vCPUs (AMD EPYC), summing to 18 s.", "Its runs, timed or not, include those on the perfect crystal, and the semilocal search for the defect's structures."]}}